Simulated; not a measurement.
{"formula": "Rb3AuH4", "space_group": "Pmmn", "property": "band gap", "method": {"name": "HSE06, without phonons or spin–orbit coupling, but for the values that name the coupling", "program": "dft", "known_error": "In our tests on 150 semiconductors to which it gave 1 to 4 eV, HSE06 missed the measured gap by 0.3 eV on average, and was up to about 1 eV too narrow in ionic ones."}, "notes": ["HSE06's band edges were sought on its k-mesh, at points where the ground state's bands lie at or near their edges, and where its own levels pointed to a narrower gap. So a place that symmetry doesn't fix is usually taken from those bands, and is only rough.", "The change that spin–orbit coupling makes to the gap is from HSE06 made self-consistent with it.", "Coordinates of k are in the reciprocal axes of the conventional cell."], "structure": {"origin_choice": 2, "cell": {"a": 6.034, "b": 9.015, "c": 6.187}, "sites": [["Rb", "2a", 0.25, 0.25, 0.1383], ["Rb", "4e", 0.25, -0.0012, 0.6884], ["Au", "2b", 0.25, 0.75, 0.2476], ["H", "4e", 0.25, 0.5706, 0.1623], ["H", "4f", 0.5221, 0.25, 0.5443]], "relaxed_in": "r²SCAN", "starting_structure": "a calculated one from the Alexandria database"}, "values": {"band_gap_eV": 2.84, "gap_type": "indirect", "valence_top_at": "Γ", "conduction_bottom_at": "near k = (0, 0, 0.2)", "least_direct_gap_eV": 2.89, "least_direct_gap_at": "near k = (0, 0, 0.18)", "band_gap_with_spin_orbit_eV": 2.8, "least_direct_gap_with_spin_orbit_eV": 2.86}, "ground_state": {"method": "r²SCAN", "program": "dft", "energy_above_hull_meV_per_atom": 34, "band_gap_eV": 2.33, "band_gap_with_spin_orbit_eV": 2.29, "magnetic_order": "none"}, "notes_on_the_results": {"notes": ["At their nearest, the two edges' k-points lie 0.20 Å⁻¹ apart."]}, "run_times": {"this_property": ["HSE06 single point with band energies, 2 runs (16 atoms): 15 s (18 k-points, bands at 2 k-points) and 26 s (36 k-points, bands at 10 k-points) on 16 vCPUs (Intel Xeon).", "HSE06+SOC single point with band energies (16 atoms, 18 k-points, bands at 2 k-points): 68 s on 16 vCPUs (Intel Xeon).", "Together these used 29 vCPU-minutes."]}}